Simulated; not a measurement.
{"formula": "HgCdS2", "space_group": "P3m1", "property": "piezoelectric response", "method": {"name": "r²SCAN+rVV10, from the Berry phases and stresses of strained cells, the Born charges and the vibrations at Γ, at 0 K, with the response to a field in r²SCAN", "program": "dft", "known_error": "In our tests of r²SCAN on three crystals like wurtzite, d₃₃ was 2 to 20% from the measured one, and a soft crystal's coefficients, or those whose electrons' and atoms' parts largely cancel, can be much further off."}, "notes": ["The coefficients are the independent ones of one domain, in Voigt's notation, with x along a and y in the plane of a and b. e is for a held strain, and d for a free crystal. Both change sign in the inverted crystal.", "The values leave out spin–orbit coupling.", "The remaining notes are on the crystal's structure and ground state.", "Without spin–orbit coupling, a narrow gap in r²SCAN+rVV10 of a compound of Sb, Te, Hg or Tl can be too wide as well as too narrow."], "values": {"largest_longitudinal_e_C_per_m2": 0.58, "largest_longitudinal_d_pC_per_N": 13.6, "largest_shear_d_pC_per_N": 26.1, "size_of_hydrostatic_d_pC_per_N": 0.7, "largest_longitudinal_g_mV_m_per_N": 108, "largest_thickness_coupling_k2_percent": 3.1, "largest_shear_thickness_coupling_k2_percent": 8.0, "largest_clamped_film_e31f_C_per_m2": 0.64, "largest_harvesting_figure_GPa": 3.5, "e_C_per_m2": {"e15": -0.31, "e22": 0.07, "e31": -0.34, "e33": 0.58}, "d_pC_per_N": {"d15": -25.7, "d22": 2.4, "d31": -7.1, "d33": 13.6}, "elastic_constants_GPa": {"C11": 82.9, "C12": 55.8, "C13": 47.8, "C33": 93.1, "C44": 12.0, "C14": 0.1}}, "structure": {"cell": {"a": 4.159, "c": 6.765}, "sites": [["Hg", "1a", 0, 0, 0], ["Cd", "1b", "1/3", "2/3", 0.497], ["S", "1a", 0, 0, 0.378], ["S", "1b", "1/3", "2/3", 0.8727]], "relaxed_in": "r²SCAN+rVV10", "starting_structure": "a calculated one, made by putting other elements into a structure from the Materials Project or the Crystallography Open Database and relaxing it with the learned potential PET-OMat"}, "ground_state": {"method": "r²SCAN+rVV10", "program": "dft", "energy_above_hull_meV_per_atom": 25, "magnetic_order": "none"}, "notes_on_the_results": {"notes": ["The longitudinal e is largest in size along c, at +0.58 C/m². Of that, −0.82 comes from the electrons with the atoms held, and +1.40 from the atoms' shifts, to which the vibration at 203 cm⁻¹ (78% S and 19% Cd, by kinetic energy) gives +1.34.", "A plate's most nearly longitudinal thickness vibration has a coupling k² of up to 3.1%, with the plate's normal along c. Along it, the static permittivity with the cell held is 12.8, and the stiffness against stretching is 93 GPa. A shear thickness vibration's k² is up to 8.0%, with the normal along (x, y, z) = (0.00, −0.52, 0.86). Its motion is along (x, y, z) = (0.00, 0.90, 0.43), with an e of 0.42 C/m² in size and a stiffness at zero field of 17.9 GPa. The static permittivity along that normal is 13.1.", "In a film that its substrate holds in the plane, the transverse coefficient e₃₁,f, which is the charge on its faces for a stretch in the plane, is up to 0.64 C/m² in size, with the film's normal along c. With that normal, e₃₁,f is −0.64 C/m² for any stretch in the plane. Of the −0.64, +0.82 comes from the electrons with the atoms held, and −1.46 from the atoms' shifts, to which the vibration at 203 cm⁻¹ (78% S and 19% Cd, by kinetic energy) gives −1.38. The harvesting figure e₃₁,f²/ε is up to 3.5 GPa, with the normal along c, where the film's relative permittivity is 13.2.", "In size, the largest longitudinal d is 13.6 pC/N, along c. The largest voltage coefficient g of a plate with electrodes on its faces, which is d over the free crystal's permittivity, both along its normal, is 108 mV m/N, along c. The largest shear coefficient of any cut is 26.1 pC/N in size, with the field along a, and the shear in a plane that contains the field. The hydrostatic coefficient, which is the polarisation that an equal pressure on all sides gives, is 0.7 pC/N in size. For a field along the polar axis, in whichever sense gives the larger result, the least of the three principal strain coefficients is −7.1 pC/N."]}, "run_times": {"this_property": ["r²SCAN+rVV10 finite-difference Γ-point phonons with their ground state (4 atoms, 450 k-points): 67 s on 4 vCPUs (Intel Xeon Platinum 8488C).", "r²SCAN DFPT permittivity and Born charges with their ground state (4 atoms, 450 k-points, further k-points of its own for the field's response): 26 s on 4 vCPUs (AMD EPYC 9R45).", "r²SCAN+rVV10 single point with Berry-phase polarisation, 5 runs (4 atoms, 847 k-points): 38 to 68 s each on 4 vCPUs, summing to 4.5 min.", "Together these used 24 vCPU-minutes."]}}